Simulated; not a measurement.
{"formula": "Cu2In2SeS3", "space_group": "C2", "property": "Pockels effect", "method": {"name": "r²SCAN perturbation theory for χ⁽²⁾, the Raman tensors, the Born charges and the vibrations at Γ, in a clamped cell at 0 K and at low optical frequency", "program": "The DFT code, with our own scripts for combining those by Veithen, Gonze and Ghosez's formula", "known_error": "The error of these figures isn't known, since our tests against measurement counted no such run."}, "notes": ["Copper's filled 3d levels lie too high in r²SCAN, which often makes the gap far too narrow, so the electrons' response may be several times too large.", "The remaining notes are on the crystal's structure and ground state.", "r²SCAN puts Cu's and Ag's filled d levels too high, so such a compound's gap is typically 0.6 to 1.1 eV too narrow, and can close."], "values": {"largest_r_pm_per_V": null, "largest_n3r_pm_per_V": null, "largest_n3r_over_the_permittivity_along_the_field_pm_per_V": null}, "structure": {"cell": {"a": 12.565, "b": 5.593, "c": 5.586, "beta": 116.28}, "sites": [["Cu", "4c", 0.1324, 0, 0.3984], ["In", "4c", 0.1263, 0.4805, 0.8717], ["Se", "2a", 0, 0.7727, 0], ["S", "2b", 0, 0.2086, 0.5], ["S", "4c", 0.25, 0.7368, 0.7243]], "relaxed_in": "r²SCAN", "starting_structure": "a calculated one from the Open Quantum Materials Database"}, "ground_state": {"method": "r²SCAN", "program": "dft", "energy_above_hull_meV_per_atom": 3, "magnetic_order": "none"}, "notes_on_the_results": {"notes": ["This run failed a check, so its figures are only in these notes, as calculated, and aren't given as values. In r²SCAN the gap is only 0.29 eV, which is too small for us to rely on a response of third order. In r²SCAN the least direct gap is only 0.29 eV, which is too small for us to rely on a response of third order. In r²SCAN the least direct gap is only 0.29 eV, which is too small for us to rely on the response to a field.", "The electrons' response keeps r²SCAN's own gap, which is about 0.3 eV on its k-mesh, though a mesh can miss the band edges. The cell is clamped, as above its acoustic resonances, so the part that a piezoelectric strain adds is left out.", "r in pm/V, with its electrons' and its ions' parts in brackets, and x along a, y along b and z normal to both: r₂₂ = +5.27 (+4.44, +0.84), r₅₂ = +0.55 (−0.30, +0.84), r₄₁ = +0.54 (−0.27, +0.81), r₆₃ = +0.44 (−0.30, +0.74), r₁₂ = +0.42 (+0.46, −0.03), r₆₁ = −0.32 (+0.46, −0.77), and the other independent entries are smaller.", "The largest coefficient for any polarisation of the light and direction of the field is 5.27 pm/V, for light polarised along b and a field along b. The clamped permittivity along that field is 12.6.", "Of that coefficient, taken as positive, the electrons give +4.44 pm/V and the ions +0.84. The ions' largest parts come from the vibrations at 203 cm⁻¹ (+2.25 pm/V, with its kinetic energy 60% on Se and 35% on In), 285 cm⁻¹ (−1.73 pm/V, with 92% on S) and 250 cm⁻¹ (−0.96 pm/V, with 79% on S and 14% on Cu).", "The electrons' refractive index n at low frequency is 3.097 for light polarised at θ = 38° from z and φ = 0° from x; 3.149 along b; 3.152 at θ = 52° from z and φ = 180° from x (x lies along a, and z is normal to a and b). A field E changes the refractive index n by −n³rE/2.", "The product n³r reaches 165 pm/V, for about the same light and field as r.", "The ratio of n³r to the clamped permittivity along the field reaches 13.0 pm/V, for about the same light and field as r."]}, "run_times": {"this_property": ["r²SCAN DFPT Raman tensors and χ⁽²⁾ with their ground state (8 atoms, 4×4×4 k-mesh, 8×8×8 k-mesh for the density and further k-points of its own for the field's response): 9.2 min on 16 vCPUs (AMD EPYC).", "r²SCAN DFPT Γ-point phonons, permittivity and Born charges with their ground state (8 atoms, 216 k-points, 1,617-point k-mesh for the density and further k-points of its own for the field's response): 2.6 min on 16 vCPUs (AMD EPYC).", "Together these used 3.1 vCPU-hours."]}}